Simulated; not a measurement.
{"formula": "CdZn4Se5", "space_group": "P3m1", "property": "band gap", "method": {"name": "HSE06, without phonons or spin–orbit coupling, but for the values that name the coupling", "program": "dft", "known_error": "In our tests on 150 semiconductors to which it gave 1 to 4 eV, HSE06 missed the measured gap by 0.3 eV on average, and was up to about 1 eV too narrow in ionic ones."}, "notes": ["The change that spin–orbit coupling makes to the gap is from HSE06 made self-consistent with it.", "In our tests on 16 gaps under 4 eV, HSE06 with the coupling was 0.2 eV narrower than measured on average, and it can be 1 eV narrower in an ionic crystal."], "caution": "The crystal's structure or ground state is in some doubt; see the notes after the results.", "values": {"band_gap_eV": 1.84, "gap_type": "direct", "valence_top_at": "Γ", "conduction_bottom_at": "Γ", "least_direct_gap_eV": 1.84, "band_gap_with_spin_orbit_eV": 1.7, "least_direct_gap_with_spin_orbit_eV": 1.7}, "measured": ["Measured on Cd0.2Zn0.8Se (alloy, zincblende, F-43m): band gap 2.37 eV (film, 300 K, spectroscopic ellipsometry)."], "structure": {"cell": {"a": 4.056, "c": 33.552}, "sites": [["Cd", "1a", 0, 0, 0], ["Cd", "1a", 0, 0, 0.2086], ["Zn", "1a", 0, 0, 0.4083], ["Zn", "1a", 0, 0, 0.6026], ["Zn", "1a", 0, 0, 0.7969], ["Zn", "1b", "1/3", "2/3", 0.1024], ["Zn", "1b", "1/3", "2/3", 0.3112], ["Zn", "1b", "1/3", "2/3", 0.5055], ["Zn", "1b", "1/3", "2/3", 0.6997], ["Zn", "1b", "1/3", "2/3", 0.8938], ["Se", "1a", 0, 0, 0.0787], ["Se", "1a", 0, 0, 0.2872], ["Se", "1a", 0, 0, 0.4816], ["Se", "1a", 0, 0, 0.6758], ["Se", "1a", 0, 0, 0.8701], ["Se", "1b", "1/3", "2/3", 0.1753], ["Se", "1b", "1/3", "2/3", 0.3844], ["Se", "1b", "1/3", "2/3", 0.5787], ["Se", "1b", "1/3", "2/3", 0.773], ["Se", "1b", "1/3", "2/3", 0.9667]], "relaxed_in": "r²SCAN", "starting_structure": "a calculated one from the Alexandria database"}, "ground_state": {"method": "r²SCAN", "program": "dft", "energy_above_hull_meV_per_atom": 20, "band_gap_eV": 1.35, "magnetic_order": "none"}, "notes_on_the_results": {"notes": ["The remaining notes are on the crystal's structure and ground state.", "Another structure of this formula, one from the Materials Project in space group I-4m2, lies 11 meV per atom below the crystal."]}, "run_times": {"this_property": ["HSE06 single point with band energies (20 atoms, 49 k-points, bands at 1 k-point): 75 s on 32 vCPUs (AMD EPYC).", "HSE06 single point with band energies (20 atoms, 16 k-points, bands at 1 k-point): 57 s on 16 vCPUs (AMD EPYC).", "r²SCAN+SOC single point with band energies (20 atoms, 25 k-points, with a search for the band edges over many further k-points): 72 s on 16 vCPUs (Intel Xeon).", "HSE06+SOC single point (20 atoms, 16 k-points): 2.6 min on 32 vCPUs (AMD EPYC).", "Together these used 2.6 vCPU-hours."]}}